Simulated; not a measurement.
{"formula": "Cu2ZnSiS4", "space_group": "Pmn2_1", "property": "point defect", "of": {"defect": "F on S's site", "site": ["S", "2a", 0, 0.3553, 0.8738]}, "method": {"name": "r²SCAN supercell at one k-point, searched from several starting structures in PBEsol, corrected for its size, and set against HSE06's band edges", "program": "VASP 6.6.1, with our DFT code for the band edges and the permittivity, and pydefect 0.10.1 for the correction", "known_error": "Twenty donors' levels were 0.15 eV from measured ones on average, but the seven deeper than 0.1 eV were 0.4 off and the worst 1.4; formation energies were 0.5 eV off for Schottky and Frenkel pairs, nearly all in halides, and a like calculation of neutral oxygen vacancies was 0.8 eV off."}, "notes": ["F₂ is taken as no richer than at 1000 K and 1 bar, and all else is at 0 K.", "The remaining notes are on the crystal's structure and ground state.", "r²SCAN puts Cu's and Ag's filled d levels too high, so such a compound's gap is typically 0.6 to 1.1 eV too narrow, and can close."], "caution": "Some of these results are doubtful; see the notes after them.", "values": {"host_band_gap_eV": 2.67, "stable_charges": [1, -1], "transition_levels": [{"charges": "+1/-1", "above_valence_band_eV": 1.82, "below_conduction_band_eV": 0.85}], "formation_energy_with_fermi_level_at_valence_band_top_eV": {"+1": 0.54, "0": 3.17, "-1": 4.18}, "formation_energy_with_fermi_level_in_mid_gap_eV": 1.87, "growth_for_these_energies": {"favours_the_defect": "most", "chemical_potentials_from_elements_at_0_K_eV": {"F": -4.12, "S": -1.02}, "in_equilibrium_with": ["elemental Cu", "solid Cu₄Si from our own calculations", "solid ZnS from the Materials Project", "solid SiF₄ from the Materials Project"]}}, "structure": {"cell": {"a": 7.311, "b": 6.41, "c": 6.116}, "sites": [["Cu", "4b", 0.248, 0.1717, 0], ["Zn", "2a", 0, 0.3483, 0.4908], ["Si", "2a", 0, 0.6702, 0.9897], ["S", "2a", 0, 0.3553, 0.8738], ["S", "2a", 0, 0.6804, 0.3405], ["S", "4b", 0.2371, 0.8341, 0.8712]], "relaxed_in": "r²SCAN", "starting_structure": "a measured one from the Crystallography Open Database"}, "ground_state": {"method": "r²SCAN", "program": "our DFT code", "energy_above_hull_meV_per_atom": 0, "magnetic_order": "none"}, "notes_on_the_results": {"notes": ["Charges from +1 to −1 were calculated, in a supercell of 64 atoms whose images lie 11.5 Å apart. There, at one mean-value k-point, away from Γ, VASP relaxed eleven defect structures with PBEsol, and then, with r²SCAN, the best at each charge that the defect held. A relaxation stops, often at its first step in the second functional, once it is predicted to gain under 4 meV more in the first or 8 meV in the second, and that gain is counted. One that runs out of steps may have up to 50 meV left. The size correction (after Kumagai and Oba) uses a static permittivity of 8.2 to 9.2 by axis. Of three sites it is on the one that is lowest at a charge of +1, by 0.00 and 0.14 eV in PBEsol. Its other charges were started only there, and on another site its levels may differ.", "Aligned by the mean electrostatic potential, HSE06's valence-band top lies 0.72 eV below r²SCAN's, and its conduction-band bottom 0.14 eV above r²SCAN's, whose gap is 1.81 eV with the supercell's settings. Unless it is said below, a deep level stays put while those edges move, so its depth changes by that edge's shift.", "The level (+1/−1) takes more than one electron at once (negative U), and there the charge 0 lies 0.81 eV higher.", "At a charge of +1, it has 1 Si at 1.63 Å, where S had 1 Si at 2.14 Å, 2 Cu at 2.30 Å and 1 Zn at 2.34 Å, and lies 0.6 Å off the site. At a charge of −1, it has 1 Si at 1.73 Å, where S had 1 Si at 2.14 Å, 2 Cu at 2.30 Å and 1 Zn at 2.34 Å, and lies 1.0 Å off the site.", "These further numbers aren't settled. At a charge of 0 the search for a trapped electron found one that is bound by 0.08 eV, but only 23% of it lies on its leading atom. The distortion that traps the electron costs 0.70 eV, so that its light would peak at 1.89 eV.", "Only the nearest neighbours are listed, so longer bonds may be left out. HSE06 often makes so wide a gap too narrow, by a few tenths of an eV or, in the widest, by over 2 eV, so levels may lie further from one edge or both than is given, and one just inside the true gap may be missed. The edges' error also passes into the formation energies of charged states, and of those with a shallow or localised carrier.", "Another form of this crystal is 2 meV per atom lower, so this one may be unstable to a distortion that this supercell can't hold."]}, "run_times": {"this_property": ["Our DFT code, r²SCAN single point (16 atoms, 36 k-points): 14 s on 4 vCPUs (AMD EPYC).", "Our DFT code, HSE06 single point with band energies (16 atoms, 36 k-points, bands at 1 k-point): 91 s on 16 vCPUs (AMD EPYC).", "Our DFT code, r²SCAN single point with band energies (16 atoms, 64 k-points, bands at 4 k-points): 20 s on 4 vCPUs (AMD EPYC).", "Our DFT code, r²SCAN DFPT Γ-point phonons, permittivity and Born charges with their ground state (16 atoms, 54 k-points, 54-point k-mesh for the density and further k-points of its own for the field's response): 68 s on 16 vCPUs (AMD EPYC).", "pydefect, finite-size charge corrections, 13 runs: 2 to 3 s each on 4 vCPUs (AMD EPYC), summing to 28 s.", "Its runs, timed or not, include those on the perfect crystal, and any on an element, but not those behind its hull of competing phases."]}}